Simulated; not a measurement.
{"formula": "C11H8N4", "space_group": "P2_1/m", "property": "effective masses", "method": {"name": "r²SCAN+rVV10 without spin–orbit coupling or phonons, as the bare bands' conductivity masses, averaged over each edge's carriers at 300 K", "program": "The DFT code and BoltzTraP2 26.3.1"}, "notes": ["A carrier's mass is the harmonic mean over directions.", "The distance to the next band is the least at one k-point, among the states within 0.1 eV of the edge.", "Coordinates of k are in the reciprocal axes of the conventional cell."], "caution": "Some of these results are doubtful; see the notes after them.", "values": {"electron_mass_mₑ": 1.4, "electron_masses_by_direction_mₑ": {"along b": 0.74, "at 25° from [10−1]": 2.1, "at 20° from [101]": 2.7}, "electron_density_of_states_mass_mₑ": 1.5, "effective_density_of_conduction_states_at_300_K_per_cm3": 4.5e+19, "conduction_bottom_at": "zone-boundary point k = (0.5, 0, 0)", "distance_to_the_next_conduction_band_eV": 0.27, "hole_mass_mₑ": 3.9, "hole_masses_by_direction_mₑ": {"along b": 2.4, "at 32° from the normal to the bc plane": 4.7, "at 10° from [10−1]": 7.0}, "hole_density_of_states_mass_mₑ": 5.1, "effective_density_of_valence_states_at_300_K_per_cm3": 2.9e+20, "valence_top_at": "near k = (0.15, 0, −0.35)", "distance_to_the_next_valence_band_eV": 0.0}, "structure": {"cell": {"a": 3.788, "b": 13.037, "c": 9.004, "beta": 99.17}, "sites": [["C", "2e", 0.1151, 0.25, 0.1266], ["C", "4f", 0.0248, 0.6544, 0.9675], ["C", "4f", 0.2298, 0.6981, 0.1085], ["C", "4f", 0.3776, 0.1983, 0.6416], ["C", "4f", 0.4124, 0.5203, 0.6759], ["C", "4f", 0.4226, 0.6417, 0.2335], ["H", "2e", 0.406, 0.25, 0.1518], ["H", "2e", 1.0208, 0.25, 0.2349], ["H", "4f", 0.1877, 0.1032, 0.0087], ["H", "4f", 0.1969, 0.606, 0.9101], ["H", "4f", 0.2242, 0.1554, 0.5501], ["N", "4f", 0.2671, 0.586, 0.6018], ["N", "4f", 0.4118, 0.5413, 0.2238]], "relaxed_in": "r²SCAN+rVV10", "starting_structure": "a measured one from the Crystallography Open Database"}, "ground_state": {"method": "r²SCAN+rVV10", "program": "dft", "energy_above_hull_meV_per_atom": 311, "magnetic_order": "none"}, "notes_on_the_results": {"notes": ["The remaining notes are on the crystal's structure and ground state.", "Its volume ends 8% smaller and its cell's a ends 6% shorter than in the measured structure from which it began. The calculation leaves out thermal and zero-point expansion.", "In our tests on crystals of molecules, so narrow a gap in r²SCAN+rVV10 was typically 25 to 40% narrower than HSE06's, which may itself be too narrow."], "on_the_method": {"known_error": "We have no test on crystals of molecules or on bands as narrow as its holes', whose masses depend strongly on the functional, and whose real carriers often hop as small polarons."}}, "run_times": {"this_property": ["r²SCAN+rVV10 single point with band energies, 7 runs (46 atoms, 20 k-points): from 8 s (bands at 1 k-point) to 30 s (bands at 320 k-points) on 16 vCPUs (AMD EPYC), summing to 2.4 min.", "BoltzTraP2, band interpolation and Boltzmann transport (46 atoms, 5 bands, 633 irreducible k-points): 22 s on 4 vCPUs (AMD EPYC).", "Together these used 39 vCPU-minutes."]}}